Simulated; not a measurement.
{"formula": "Na2Rh2GeSe6", "space_group": "C2/m", "property": "effective masses", "method": {"name": "r²SCAN without spin–orbit coupling or phonons, as the bare bands' conductivity masses, averaged over each edge's carriers at 300 K", "program": "The DFT code and BoltzTraP2 26.3.1", "known_error": "We have no test on the edges of a gap that may lie between d levels, whose masses depend strongly on the functional."}, "notes": ["A carrier's mass is the harmonic mean over directions.", "The distance to the next band is the least at one k-point, among the states within 0.1 eV of the edge.", "Coordinates of k are in the reciprocal axes of the conventional cell.", "The remaining notes are on the crystal's structure and ground state.", "The gap in r²SCAN is typically 20 to 30% too narrow, by our tests."], "caution": "Some of these results are doubtful; see the notes after them.", "structure": {"cell": {"a": 6.408, "b": 11.186, "c": 7.21, "beta": 107.19}, "sites": [["Na", "4g", 0, 0.1645, 0], ["Rh", "4h", 0, 0.3325, 0.5], ["Ge", "2c", 0, 0, 0.5], ["Se", "4i", 0.2754, 0, 0.307], ["Se", "8j", 0.2349, 0.1717, 0.6933]], "relaxed_in": "r²SCAN", "starting_structure": "a calculated one from the Alexandria database"}, "values": {"electron_mass_mₑ": 1.1, "electron_masses_by_direction_mₑ": {"along b": 0.87, "at 13° from [10−1]": 1.0, "at 6° from [101]": 2.0}, "electron_density_of_states_mass_mₑ": 2.5, "effective_density_of_conduction_states_at_300_K_per_cm3": 1e+20, "conduction_bottom_at": "near k = (0.19, 0.52, 0.11)", "distance_to_the_next_conduction_band_eV": 0.23, "hole_mass_mₑ": 1.6, "hole_masses_by_direction_mₑ": {"along b": 1.2, "at 3° from the normal to the bc plane": 1.4, "at 3° from c": 2.5}, "hole_density_of_states_mass_mₑ": 2.8, "effective_density_of_valence_states_at_300_K_per_cm3": 1.2e+20, "valence_top_at": "near k = (0.39, 1, −0.34)", "distance_to_the_next_valence_band_eV": 0.0}, "ground_state": {"method": "r²SCAN", "program": "dft", "energy_above_hull_meV_per_atom": 7, "magnetic_order": "none"}, "notes_on_the_results": {"notes": ["HSE06 puts the conduction bottom near k = (0.52, 0, −0.55), so the electrons' masses may differ from these.", "HSE06 puts the valence top at Γ, so the holes' masses may differ from these.", "With spin–orbit coupling the valence top is at Γ, so the holes' masses may differ from these."]}, "run_times": {"this_property": ["r²SCAN single point with band energies, 2 runs (11 atoms, 36 k-points): 10 s (bands at 2 k-points) and 31 s (bands at 72 k-points) on 4 vCPUs (Intel Xeon).", "r²SCAN single point with band energies, 4 runs (11 atoms, 36 k-points): from 19 s (bands at 231 k-points) to 37 s (bands at 320 k-points) on 16 vCPUs (Intel Xeon), summing to 1.8 min.", "BoltzTraP2, band interpolation and Boltzmann transport (11 atoms, 6 bands, 536 irreducible k-points): 9 s on 4 vCPUs (AMD EPYC).", "Together these used 32 vCPU-minutes."]}}